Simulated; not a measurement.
{"formula": "HfTeO5", "space_group": "C2/c", "property": "electric field gradients and quadrupole couplings", "method": {"name": "r²SCAN", "program": "dft", "known_error": "In our tests on 74 crystals, 83 quadrupole couplings of various elements lay typically 10% from the measured ones, and within 25% four times in five, though small ones can be far off."}, "notes": ["The gradients are for atoms at rest. Vzz is the tensor's principal value of largest size. A coupling is the size of eQVzz/h, for the isotope's tabulated quadrupole moment Q (Stone, IAEA, INDC(NDS)-0833, 2021). A site's number counts its element's sites in the structure's order.", "Spin–orbit coupling is left out, which can move the gradients at and beside Hf and Te. In our tests it moved some heavy elements' by next to nothing, and Bi's in Bi₂Se₃ by over half.", "The remaining notes are on the crystal's structure and ground state.", "The gap in r²SCAN is typically 20 to 30% too narrow, by our tests."], "caution": "Some of these results are doubtful; see the notes after them.", "values": {"sites": {"Hf": {"Vzz_1e21_V_per_m2": -32.5, "asymmetry": 0.2, "isotope": "177Hf", "quadrupole_coupling_size_MHz": 2646, "highest_NQR_line_MHz": 565}, "Te": {"Vzz_1e21_V_per_m2": 20.8, "asymmetry": 0.6}, "O1": {"Vzz_1e21_V_per_m2": -12.0, "asymmetry": 0.82, "Vzz_axis": "at 90° to its shortest bond (to Te)", "isotope": "17O", "quadrupole_coupling_size_MHz": 7.45, "highest_NQR_line_MHz": 2.03}, "O2": {"Vzz_1e21_V_per_m2": 11.3, "asymmetry": 0.79, "Vzz_axis": "along b (towards a neighbouring Te)", "isotope": "17O", "quadrupole_coupling_size_MHz": 7.01, "highest_NQR_line_MHz": 1.92}, "O3": {"Vzz_1e21_V_per_m2": 12.9, "asymmetry": 0.07, "Vzz_axis": "along its bonds to Hf and Te", "isotope": "17O", "quadrupole_coupling_size_MHz": 7.96, "highest_NQR_line_MHz": 2.39}}}, "structure": {"cell": {"a": 8.514, "b": 6.193, "c": 7.339, "beta": 115.41}, "sites": [["Hf", "4e", 0, 0.4636, 0.25], ["Te", "4a", 0, 0, 0], ["O", "4e", 0, 0.1047, 0.25], ["O", "8f", 0.0122, 0.3045, 0.966], ["O", "8f", 0.2409, 0.023, 0.6256]], "relaxed_in": "r²SCAN", "starting_structure": "a calculated one from the Alexandria database"}, "ground_state": {"method": "r²SCAN", "program": "dft", "energy_above_hull_meV_per_atom": 0, "magnetic_order": "none"}, "notes_on_the_results": {"notes": ["By Löwdin's projections, O1's p orbital along the axis of Vzz holds 1.88 electrons, and the two across it 1.60 each on average; O2's p orbital along the axis of Vzz holds 1.49 electrons, and the two across it 1.78 each on average; O3's p orbital along the axis of Vzz holds 1.48 electrons, and the two across it 1.80 each on average. These counts move charge from anions to cations, so they compare only between sites with like neighbours, and to about 0.03 electron. In our tests such counts followed large changes of a gradient, but not always those of about 10%.", "Where the asymmetry is near 1, Vzz's sign and axis say little."]}, "run_times": {"this_property": ["r²SCAN single point with electric field gradients (14 atoms, 245 k-points): 8 s on 16 vCPUs (AMD EPYC).", "r²SCAN single point (14 atoms, 245 k-points): 10 s on 16 vCPUs (AMD EPYC).", "Together these used 4.8 vCPU-minutes."]}}